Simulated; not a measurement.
{"formula": "ReGe2", "space_group": "C2/m", "property": "plasma frequency and Fermi velocity", "method": {"name": "r²SCAN", "program": "The DFT code and BoltzTraP2 26.3.1", "known_error": "In our tests on 28 metals, its plasma frequencies missed the measured ones by 13% in the median and were mostly too high, most of all in the magnets Fe and FeSn, at 1.7 and 2.6 times the measured."}, "notes": ["BoltzTraP2 interpolated the bands from 614 irreducible k-points. The sums over the Fermi surface are at 300 K, without spin–orbit coupling. The plasma frequency is Drude's, unscreened. All electrons are taken to have one mean free path λ, which isn't calculated. Correlations that make electrons heavier are left out."], "values": {"plasma_frequency_eV": 1.81, "rms_fermi_velocity_1e5_m_per_s": 2.34, "resistivity_times_mean_free_path_1e-16_ohm_m2": 38.7, "lowest_plasma_frequency_eV": 1.33, "highest_plasma_frequency_eV": 2.44, "resistivity_times_mean_free_path_along_best_axis_1e-16_ohm_m2": 24.3, "resistivity_times_mean_free_path_along_worst_axis_1e-16_ohm_m2": 60.0}, "structure": {"cell": {"a": 9.048, "b": 3.209, "c": 7.522, "beta": 117.84}, "sites": [["Re", "4i", 0.1502, 0, 0.1899], ["Ge", "4i", 0.1497, 0, 0.5404], ["Ge", "4i", 0.4001, 0, 0.1118]], "relaxed_in": "r²SCAN", "starting_structure": "a calculated one from the Materials Project"}, "ground_state": {"method": "r²SCAN", "program": "dft", "energy_above_hull_meV_per_atom": 34, "magnetic_order": "none"}, "notes_on_the_results": {"notes": ["The plasma frequency is 2.44 eV along c, 1.45 along b and 1.33 normal to the bc plane, with a root mean square of 1.81. On their own k-mesh, these sums have 0.37 states per eV and atom at the Fermi level.", "The resistivity times λ is 24.3 × 10⁻¹⁶ Ω m² at 4° from c, 50.8 along b and 60.0 at 4° from the normal to the bc plane, with a harmonic mean of 38.7."]}, "run_times": {"this_property": ["r²SCAN single point with band energies (6 atoms, 480 k-points, bands at 221 k-points): 21 s on 4 vCPUs (AMD EPYC).", "r²SCAN single point with band energies, 2 runs (6 atoms, 480 k-points): 10 s (bands at 320 k-points) and 12 s (bands at 614 k-points) on 16 vCPUs (AMD EPYC).", "BoltzTraP2, band interpolation and Boltzmann transport, 2 runs (6 atoms, 4 bands): 4 s (221 irreducible k-points) and 5 s (614 irreducible k-points) on 4 vCPUs (AMD EPYC).", "Together these used 7.9 vCPU-minutes."]}}